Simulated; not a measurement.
{"material": "amorphous SiO₂/largely crystalline HfO₂ with an oxide layer of 75% Pa and 25% In", "family": "dipole layers between amorphous silica and largely crystalline hafnia", "design": {"dopant": "In", "codopant": "Pa", "share": 75}, "added_cations_1e14_per_cm2": {"In": 1.81, "Pa": 5.44}, "method": "Learned potentials made this structure. NEP89 quenched the two films, and PET-MAD relaxed them, and then, with every mass set to 25 u, melted the middle of the stack at 5000 K, held it at 3200 K for 4.5 ps, cooled it to 1400 K in 9 ps and then to 100 K, and relaxed it. r²SCAN at 500 eV (PAW, Γ point, dipole correction) then relaxed it for up to 12 steps, towards 0.12 eV/Å. Atoms tagged 0 stayed where the potentials put them, and those tagged 2 moved as one body. The undoped stacks' and crystalline oxides' values were calculated beforehand in the DFT code, with the same PAW files. A threshold shift is the vacuum step of a blank, which is the same stack with a layer of HfO₂, less this stack's.", "check_against_measurements": "This method missed its check: for six elements, differences between mean shifts were 0.32 V off, where 0.25 was allowed and predicting no change gives 0.44. That supports a large change's direction, and not its size. The other quantities are unchecked. No measured shift was compared for In. No measured shift was compared for Pa.", "limits": "There is no silicon channel, gate metal or fixed charge, and the layer was put at the interface by hand. The potentials have no explicit long-range electrostatics. PET-MAD's energies favour large dipoles more than r²SCAN's do, so it probably exaggerates differences between layers. The slab's free faces can set its gap. The melt's height is fixed by an assumed volume for each oxide, which the added thickness mostly repeats.", "note": "This is one small glass. Its step scatters from glass to glass by 0.6 to 1.2 V, depending on the layer, so only the mean of many is a prediction. A state's shares are as the DFT code divides it among the atoms, and another division would give other shares.", "zero_of_the_shifts": "The blank only adds HfO₂ to HfO₂, which should shift nothing, yet its vacuum step lies 0.26 ± 0.05 V from that of the stack with no layer, for an unknown cause. So the zero of these shifts is unsure by about that much, and those from the blank were mostly more negative than the measured ones. This layer's mean shift is negative from the blank and positive from the stack with no layer, so the calculation doesn't show which way it moves a threshold.", "threshold_shift_of_all_cells_V": {"mean": -0.176, "standard_error": 0.06, "cells": 127, "mean_from_the_stack_with_no_layer": 0.085}, "r2SCAN": {"vacuum_step_hafnia_less_silica_eV": -1.13, "slab_gap_eV": 2.622, "highest_filled_state_shares": {"Si": 0.0, "O": 0.95, "Hf": 0.04, "Pa": 0.0, "In": 0.0}, "lowest_empty_state_shares": {"Si": 0.0, "O": 0.09, "Hf": 0.0, "Pa": 0.91, "In": 0.0}, "threshold_shift_V": -1.272, "largest_force_left_eV_per_angstrom": 0.115, "dopants": {"In": {"effective_coordination_number": 4.79, "oxygen_bond_angstrom": 2.135, "share_of_its_oxygens_on_Si": 0.2, "share_of_its_oxygens_on_Hf": 0.7}, "Pa": {"effective_coordination_number": 4.75, "oxygen_bond_angstrom": 2.144, "share_of_its_oxygens_on_Si": 0.42, "share_of_its_oxygens_on_Hf": 0.31}}, "Si_O_Si_bridges": 41, "oxygens_on_one_Si": 14, "O_O_bonds": 0}, "structure_from_the_learned_potentials": {"cell_angstrom": [10.5, 10.5, 30.0], "elements": "Si O O O O O Si Si Si O O Si O O O O Si O Si O O Si Si O O O Si O O Si O O Si Si O Si O Si O O Si Si Si O O O O O Si O O O O O O O O O Si O O O Si O Si O Si O O O Si O Hf Hf Hf O O O O O O O O O O O O Hf Hf Hf O O Hf Hf Hf O Hf Hf O Hf Hf O O O O O Hf O O O Hf Hf O Hf O O O Hf O Hf O O O O O O O O Hf O O O O O O Hf Hf Hf O Hf O O O O Pa Pa Pa O O O O O O In O Pa O In O O O O Pa O O O O O O Pa", "tags": "11100010111010010101100000010100011110001100100101010010101101101001010122221122211221111112112221212121112211112111221221111222221221212221112211111111111111111111111111", "positions_angstrom": [[8.72, 6.615, 11.212], [8.893, 5.537, 10.018], [4.491, 0.463, 10.143], [1.648, 9.165, 5.748], [3.771, 7.743, 5.37], [7.476, 1.032, 6.011], [4.308, 2.768, 12.884], [8.667, 5.42, 8.424], [7.554, 6.452, 13.852], [3.419, 3.154, 11.566], [6.058, 6.123, 14.33], [5.131, 8.196, 6.157], [7.658, 8.078, 13.618], [7.151, 5.95, 8.304], [3.136, 3.356, 7.314], [10.414, 1.809, 14.164], [9.757, 3.975, 6.402], [10.218, 7.006, 11.645], [4.71, 3.02, 7.286], [6.939, 1.434, 10.259], [1.913, 4.159, 9.574], [0.182, 9.459, 6.364], [2.316, 7.725, 6.066], [6.136, 0.165, 8.033], [9.752, 8.157, 6.027], [8.655, 4.036, 7.59], [6.038, 0.501, 6.474], [5.401, 0.119, 15.158], [9.465, 2.635, 5.597], [2.019, 3.921, 11.187], [4.958, 1.707, 6.348], [1.26, 6.576, 5.647], [10.224, 6.617, 6.212], [3.07, 6.782, 11.471], [3.406, 6.349, 14.658], [7.181, 1.531, 11.857], [5.639, 9.109, 12.127], [5.891, 5.716, 7.316], [1.317, 1.88, 8.615], [0.708, 3.971, 7.119], [5.652, 1.202, 9.282], [4.581, 5.767, 13.772], [0.189, 0.71, 8.774], [9.818, 6.382, 7.783], [10.21, 0.462, 10.264], [0.458, 9.828, 7.94], [9.933, 0.17, 5.648], [8.431, 2.438, 12.318], [9.016, 1.282, 6.365], [0.739, 3.209, 11.877], [6.062, 6.858, 6.141], [5.71, 1.954, 12.478], [9.345, 1.273, 7.985], [4.539, 5.926, 8.207], [3.57, 7.441, 10.064], [2.402, 7.455, 7.677], [7.879, 8.027, 11.044], [9.585, 5.311, 5.474], [0.593, 7.966, 12.613], [9.518, 4.18, 17.157], [4.741, 8.423, 7.728], [4.423, 6.467, 12.291], [10.272, 10.412, 16.608], [5.104, 2.772, 8.83], [7.238, 8.926, 12.271], [5.697, 9.625, 5.651], [1.774, 3.389, 8.184], [2.146, 5.483, 11.634], [5.662, 4.224, 6.716], [7.95, 5.778, 12.391], [3.788, 7.325, 8.484], [7.732, 0.017, 12.382], [4.39, 4.636, 24.19], [7.891, 9.889, 24.208], [6.14, 1.972, 23.093], [7.89, 0.857, 22.816], [9.558, 4.785, 20.184], [2.556, 1.706, 17.12], [6.142, 8.594, 24.577], [4.392, 3.383, 22.605], [7.894, 8.638, 22.623], [8.914, 9.924, 15.861], [4.421, 5.04, 18.997], [6.138, 5.784, 24.623], [6.137, 0.538, 24.629], [1.21, 4.62, 18.658], [7.85, 10.347, 18.978], [0.789, 8.696, 20.51], [6.138, 0.983, 19.244], [4.323, 8.94, 20.429], [6.098, 9.971, 20.707], [4.39, 0.856, 22.808], [6.054, 6.285, 19.281], [0.92, 3.587, 20.472], [4.39, 9.89, 24.205], [0.89, 0.857, 22.809], [0.89, 4.638, 24.195], [7.928, 3.65, 20.614], [4.393, 8.636, 22.622], [7.703, 3.324, 17.17], [7.889, 4.636, 24.194], [8.071, 2.463, 19.001], [2.64, 0.54, 24.626], [7.817, 7.422, 18.928], [6.227, 2.242, 20.934], [4.463, 10.37, 18.832], [2.642, 7.226, 23.102], [9.637, 3.344, 24.568], [2.416, 9.991, 20.253], [2.688, 2.258, 20.919], [4.414, 3.708, 20.527], [2.853, 1.159, 19.121], [9.643, 8.596, 24.579], [7.901, 8.824, 20.464], [1.088, 10.113, 15.706], [4.426, 7.54, 19.018], [7.891, 6.112, 22.81], [9.64, 1.975, 23.097], [6.487, 1.65, 17.263], [9.642, 7.227, 23.103], [2.642, 5.785, 24.623], [10.29, 6.989, 16.717], [9.578, 7.534, 20.988], [6.17, 7.484, 20.963], [2.663, 7.526, 20.965], [2.642, 3.345, 24.561], [0.886, 3.384, 22.611], [9.642, 0.54, 24.63], [2.64, 1.973, 23.092], [7.89, 3.384, 22.608], [3.305, 8.94, 16.597], [9.64, 5.785, 24.623], [0.892, 6.109, 22.809], [0.929, 7.29, 19.092], [0.891, 8.635, 22.621], [9.589, 0.927, 19.229], [0.89, 9.891, 24.204], [6.141, 7.227, 23.102], [6.139, 3.342, 24.562], [2.717, 6.18, 19.238], [6.272, 4.815, 20.698], [0.062, 9.89, 18.166], [4.392, 6.109, 22.804], [2.64, 8.597, 24.575], [3.364, 0.211, 15.586], [9.681, 6.113, 18.354], [3.779, 10.153, 12.03], [9.891, 1.497, 17.051], [0.704, 7.245, 14.038], [3.516, 1.612, 13.698], [0.77, 4.12, 15.19], [2.601, 4.771, 20.778], [2.122, 8.042, 11.942], [7.296, 0.578, 15.653], [4.597, 4.133, 13.676], [10.466, 1.021, 12.259], [8.586, 5.649, 14.8], [0.916, 3.104, 17.071], [7.933, 2.762, 15.204], [0.901, 2.039, 19.136], [9.632, 2.29, 20.99], [2.013, 0.516, 11.665], [1.91, 7.451, 15.785], [3.186, 9.382, 13.867], [4.478, 2.361, 19.072], [2.61, 6.271, 17.212], [10.451, 9.425, 12.72], [7.163, 4.997, 18.061], [9.732, 10.03, 20.681], [9.585, 3.806, 14.179]]}, "structure_after_r2SCAN": {"cell_angstrom": [10.5, 10.5, 30.0], "elements": "Si O O O O O Si Si Si O O Si O O O O Si O Si O O Si Si O O O Si O O Si O O Si Si O Si O Si O O Si Si Si O O O O O Si O O O O O O O O O Si O O O Si O Si O Si O O O Si O Hf Hf Hf O O O O O O O O O O O O Hf Hf Hf O O Hf Hf Hf O Hf Hf O Hf Hf O O O O O Hf O O O Hf Hf O Hf O O O Hf O Hf O O O O O O O O Hf O O O O O O Hf Hf Hf O Hf O O O O Pa Pa Pa O O O O O O In O Pa O In O O O O Pa O O O O O O Pa", "tags": "11100010111010010101100000010100011110001100100101010010101101101001010122221122211221111112112221212121112211112111221221111222221221212221112211111111111111111111111111", "positions_angstrom": [[8.864, 6.721, 11.227], [8.952, 5.642, 10.019], [4.639, 0.523, 10.264], [1.648, 9.165, 5.748], [3.771, 7.743, 5.37], [7.476, 1.032, 6.011], [4.57, 2.961, 12.802], [8.667, 5.42, 8.424], [7.777, 6.6, 13.899], [3.601, 3.326, 11.539], [6.261, 6.264, 14.324], [5.131, 8.196, 6.157], [7.853, 8.226, 13.627], [7.151, 5.95, 8.304], [3.136, 3.356, 7.314], [10.513, 1.933, 14.069], [9.757, 3.975, 6.402], [10.366, 7.094, 11.72], [4.71, 3.02, 7.286], [7.078, 1.524, 10.159], [1.95, 4.161, 9.578], [0.182, 9.459, 6.364], [2.316, 7.725, 6.066], [6.136, 0.165, 8.033], [9.752, 8.157, 6.027], [8.655, 4.036, 7.59], [6.038, 0.501, 6.474], [5.914, 0.697, 15.403], [9.465, 2.635, 5.597], [2.161, 4.03, 11.19], [4.958, 1.707, 6.348], [1.26, 6.576, 5.647], [10.224, 6.617, 6.212], [3.208, 6.88, 11.496], [3.647, 6.563, 14.715], [7.388, 1.682, 11.744], [5.778, 9.226, 12.209], [5.891, 5.716, 7.316], [1.317, 1.88, 8.615], [0.708, 3.971, 7.119], [5.722, 1.236, 9.287], [4.767, 5.922, 13.801], [0.189, 0.71, 8.774], [9.818, 6.382, 7.783], [10.273, 0.445, 10.28], [0.458, 9.828, 7.94], [9.933, 0.17, 5.648], [8.691, 2.539, 12.173], [9.016, 1.282, 6.365], [0.909, 3.362, 11.972], [6.062, 6.858, 6.141], [6.019, 2.315, 12.371], [9.345, 1.273, 7.985], [4.539, 5.926, 8.207], [3.632, 7.505, 10.062], [2.402, 7.455, 7.677], [8.015, 8.128, 11.061], [9.585, 5.311, 5.474], [0.76, 8.042, 12.705], [10.092, 4.838, 17.378], [4.741, 8.423, 7.728], [4.573, 6.564, 12.292], [10.79, 10.931, 16.909], [5.104, 2.772, 8.83], [7.387, 9.055, 12.282], [5.697, 9.625, 5.651], [1.774, 3.389, 8.184], [2.262, 5.6, 11.604], [5.662, 4.224, 6.716], [8.153, 5.884, 12.447], [3.788, 7.325, 8.484], [7.892, 0.15, 12.29], [4.956, 5.495, 24.299], [8.457, 10.747, 24.317], [6.706, 2.83, 23.202], [8.456, 1.715, 22.925], [10.129, 5.601, 20.308], [3.06, 2.277, 17.198], [6.708, 9.453, 24.686], [4.958, 4.242, 22.714], [8.46, 9.496, 22.732], [9.392, 10.4, 16.257], [4.996, 5.846, 19.09], [6.704, 6.642, 24.732], [6.703, 1.396, 24.738], [1.773, 5.374, 18.747], [8.403, 11.15, 19.108], [1.324, 9.524, 20.569], [6.676, 1.795, 19.384], [4.874, 9.738, 20.535], [6.64, 10.8, 20.824], [4.956, 1.714, 22.917], [6.628, 7.112, 19.374], [1.494, 4.4, 20.578], [4.956, 10.749, 24.314], [1.456, 1.716, 22.918], [1.456, 5.496, 24.304], [8.476, 4.474, 20.718], [4.959, 9.494, 22.73], [8.262, 4.109, 17.25], [8.455, 5.494, 24.302], [8.604, 3.263, 19.103], [3.206, 1.399, 24.735], [8.395, 8.212, 19.05], [6.79, 3.088, 21.044], [5.011, 11.162, 18.924], [3.208, 8.085, 23.211], [10.203, 4.203, 24.677], [2.98, 10.812, 20.386], [3.233, 3.093, 21.023], [4.975, 4.537, 20.634], [3.406, 1.946, 19.246], [10.209, 9.455, 24.688], [8.457, 9.634, 20.584], [1.574, 10.53, 15.985], [4.984, 8.345, 19.104], [8.457, 6.97, 22.919], [10.206, 2.833, 23.206], [7.022, 2.431, 17.402], [10.208, 8.086, 23.212], [3.208, 6.643, 24.732], [10.886, 7.675, 16.815], [10.137, 8.365, 21.082], [6.714, 8.315, 21.058], [3.225, 8.357, 21.046], [3.208, 4.203, 24.67], [1.452, 4.243, 22.72], [10.208, 1.398, 24.739], [3.206, 2.832, 23.2], [8.456, 4.243, 22.717], [3.868, 9.473, 16.64], [10.206, 6.643, 24.732], [1.458, 6.968, 22.918], [1.454, 8.004, 19.236], [1.457, 9.493, 22.73], [10.123, 1.734, 19.426], [1.456, 10.75, 24.313], [6.707, 8.085, 23.21], [6.705, 4.201, 24.671], [3.283, 6.982, 19.31], [6.84, 5.656, 20.797], [0.634, 10.543, 18.508], [4.958, 6.968, 22.913], [3.206, 9.455, 24.684], [3.881, 0.723, 15.732], [10.242, 6.857, 18.488], [3.889, 10.228, 12.128], [10.455, 2.049, 17.222], [1.016, 7.403, 14.137], [3.906, 1.709, 13.6], [1.018, 4.221, 15.136], [3.165, 5.607, 20.868], [2.308, 8.162, 12.02], [7.826, 1.136, 15.996], [4.729, 4.284, 13.702], [10.585, 1.065, 12.248], [8.814, 5.837, 14.866], [1.403, 3.728, 17.177], [8.485, 3.197, 15.322], [1.448, 2.823, 19.242], [10.189, 3.123, 21.094], [2.144, 0.632, 11.733], [2.383, 8.038, 15.745], [3.416, 9.656, 14.087], [5.019, 3.164, 19.193], [3.082, 7.025, 17.274], [10.617, 9.505, 12.795], [7.765, 5.781, 18.179], [10.257, 10.874, 20.884], [9.92, 4.019, 14.019]]}, "run_times": ["melt and quench of 2 cells with the learned potential PET-MAD, 64 runs (170 atoms): 4,447 to 6,312 s each on 4 vCPUs (AMD EPYC).", "r²SCAN relaxation, 128 runs (170 atoms): 335 to 3,341 s each on 16 vCPUs (AMD EPYC, Intel Xeon).", "HSE06 single point, 4 runs (170 atoms): 583 to 734 s each on 16 vCPUs (AMD EPYC)."]}